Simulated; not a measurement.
{"formula": "MgScAlO4", "space_group": "R3m", "property": "Raman spectrum", "method": {"name": "harmonic modes at Γ, from force constants, Born charges and Raman tensors by perturbation theory in r²SCAN, with Placzek's formula for a powder's areas at 532 nm and 300 K, off resonance", "program": "The DFT code, with our own scripts for the modes, their symmetries and their areas", "known_error": "In our tests on 40 insulators, half of 110 measured Raman lines were met within 1.4%, and nine in ten within 7%; the line of largest area was the one that is measured strongest in 8 of 10 crystals (whose spectra we took from memory), and no efficiency was set against a measured one."}, "notes": ["Strongest means of largest area. Widths aren't calculated, and a narrow line may stand taller.", "Only a few kinds of bond are examined in naming a mode's motion, so it may also stretch others.", "Stability away from Γ wasn't calculated.", "The remaining notes are on the crystal's structure and ground state.", "The gap in r²SCAN is typically 20 to 30% too narrow, by our tests."], "structure": {"cell": {"a": 3.241, "c": 24.816}, "sites": [["Mg", "3a", 0, 0, 0], ["Sc", "3a", 0, 0, 0.2125], ["Al", "3a", 0, 0, 0.4301], ["O", "3a", 0, 0, 0.0959], ["O", "3a", 0, 0, 0.355], ["O", "3a", 0, 0, 0.5046], ["O", "3a", 0, 0, 0.9203]], "relaxed_in": "r²SCAN", "starting_structure": "a calculated one from the Materials Project"}, "values": {"lines_allowed_by_symmetry": 12, "strongest_line_cm-1": 426, "strongest_line_percent_of_area": 52, "strongest_line_efficiency_1e-9_per_cm_per_sr": 36, "total_efficiency_1e-9_per_cm_per_sr": 69, "lines": [{"frequency_cm-1": 147, "symmetry": "E", "area_percent_of_strongest": 3, "kinetic_energy_and_motion": "Sc 44%, O 26%, Mg 21%"}, {"frequency_cm-1": 242, "symmetry": "A1", "area_percent_of_strongest": 3, "kinetic_energy_and_motion": "O 48%, Sc 38%"}, {"frequency_cm-1": 250, "symmetry": "E", "area_percent_of_strongest": 9, "kinetic_energy_and_motion": "Al 39%, Mg 32%, O 26%"}, {"frequency_cm-1": 329, "symmetry": "E", "area_percent_of_strongest": 29, "kinetic_energy_and_motion": "O 74%, Sc 23%"}, {"frequency_cm-1": 361, "symmetry": "A1", "area_percent_of_strongest": 11, "kinetic_energy_and_motion": "Mg 62%, Sc 19%, O 18%"}, {"frequency_cm-1": 426, "symmetry": "E", "area_percent_of_strongest": 100, "kinetic_energy_and_motion": "O 94%"}, {"frequency_cm-1": 502, "symmetry": "A1", "area_percent_of_strongest": 1, "kinetic_energy_and_motion": "O 54%, Al 44%"}, {"frequency_cm-1": 575, "symmetry": "E", "area_percent_of_strongest": "<1", "kinetic_energy_and_motion": "O 64%, Al 19%, Mg 17%; stretches Al–O and Mg–O"}, {"frequency_cm-1": 601, "symmetry": "E", "area_percent_of_strongest": 16, "kinetic_energy_and_motion": "O 76%; stretches Mg–O and Al–O"}, {"frequency_cm-1": 602, "symmetry": "A1", "area_percent_of_strongest": 1, "kinetic_energy_and_motion": "O 89%"}, {"frequency_cm-1": 677, "symmetry": "A1", "area_percent_of_strongest": "<1", "kinetic_energy_and_motion": "O 76%"}, {"frequency_cm-1": 735, "symmetry": "A1", "area_percent_of_strongest": 17, "kinetic_energy_and_motion": "O 74%, Al 19%; stretches Al–O"}], "optical_modes_by_where_symmetry_allows_them": {"Raman and infrared": "6A1 + 6E"}, "mean_electronic_permittivity": 3.41}, "ground_state": {"method": "r²SCAN", "program": "dft", "energy_above_hull_meV_per_atom": 54, "magnetic_order": "none"}, "notes_on_the_results": {"notes": ["For the three strongest lines, the sites with at least 15% of the kinetic energy are: O3 (74%) and O4 (20%) in the E line at 426 cm⁻¹; O4 (64%) and Sc (23%) in the E line at 329 cm⁻¹; O3 (52%), O4 (22%) and Al (19%) in the A1 line at 735 cm⁻¹. An element's sites are numbered in the structure's order.", "Polar modes are given at their transverse frequencies, with only the Raman area that is scattered within about 15 cm⁻¹ of those. Their longitudinal and oblique waves scatter at other frequencies, up to 811 cm⁻¹, and are left out of the lines, the total and the shares."]}, "run_times": {"this_property": ["r²SCAN DFPT Γ-point phonons, permittivity and Born charges with their ground state (7 atoms, 121 k-points, further k-points of its own for the field's response): 21 s on 4 vCPUs (Intel Xeon 6975P-C).", "r²SCAN DFPT Raman tensors and χ⁽²⁾ with their ground state (7 atoms, 5×5×5 k-mesh, 7×7×7 k-mesh for the density and further k-points of its own for the field's response): 13 s on 16 vCPUs (Intel Xeon).", "Together these used 4.9 vCPU-minutes."]}}